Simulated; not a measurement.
{"formula": "HfZrGe2O8", "space_group": "I-4m2", "property": "effective masses", "method": {"name": "r²SCAN without spin–orbit coupling or phonons, as the bare bands' conductivity masses, averaged over each edge's carriers at 300 K", "program": "The DFT code and BoltzTraP2 26.3.1", "known_error": "In our tests against HSE06 with spin–orbit coupling, r²SCAN's mean masses were 8% off for the electrons of 12 semiconductors and 13% off for the holes of nine, which were mostly too light."}, "notes": ["A carrier's mass is the harmonic mean over directions.", "The distance to the next band is the least at one k-point, among the states within 0.1 eV of the edge.", "The remaining notes are on the crystal's structure and ground state.", "The gap in r²SCAN is typically 20 to 30% too narrow, by our tests."], "structure": {"cell": {"a": 6.692, "c": 6.266}, "sites": [["Hf", "2a", 0, 0, 0], ["Zr", "2c", 0, 0.5, 0.25], ["Ge", "2b", 0, 0, 0.5], ["Ge", "2d", 0, 0.5, 0.75], ["O", "8i", 0.1867, 0, 0.6937], ["O", "8i", 0.3117, 0, 0.0579]], "relaxed_in": "r²SCAN", "starting_structure": "a calculated one from the Alexandria database"}, "values": {"electron_mass_mₑ": 0.57, "electron_masses_by_direction_mₑ": {"in the ab plane": 0.66, "along c": 0.44}, "electron_density_of_states_mass_mₑ": 0.56, "effective_density_of_conduction_states_at_300_K_per_cm3": 1e+19, "conduction_bottom_at": "Γ", "distance_to_the_next_conduction_band_eV": 0.66, "hole_mass_mₑ": 2.6, "hole_masses_by_direction_mₑ": {"in the ab plane": 2.0, "along c": 5.7}, "hole_density_of_states_mass_mₑ": 4.3, "effective_density_of_valence_states_at_300_K_per_cm3": 2.2e+20, "valence_top_at": "Γ", "distance_to_the_next_valence_band_eV": 0.07}, "ground_state": {"method": "r²SCAN", "program": "dft", "energy_above_hull_meV_per_atom": 21, "magnetic_order": "none"}, "run_times": {"this_property": ["r²SCAN single point with band energies, 3 runs (12 atoms, 4×4×4 k-mesh): from 10 s (bands at 19 k-points) to 16 s (bands at 46 k-points) on 4 vCPUs (AMD EPYC), summing to 36 s.", "r²SCAN single point with band energies, 4 runs (12 atoms, 4×4×4 k-mesh): from 13 s (bands at 186 k-points) to 20 s (bands at 260 k-points) on 16 vCPUs (AMD EPYC), summing to 64 s.", "BoltzTraP2, band interpolation and Boltzmann transport (12 atoms, 8 bands, 483 irreducible k-points): 32 s on 4 vCPUs (AMD EPYC).", "Together these used 22 vCPU-minutes."]}}